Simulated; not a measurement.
{"formula": "Ca4Au3Ga", "space_group": "Pmm2", "property": "optical response and colour of a metal", "method": {"name": "r²SCAN", "program": "dft", "known_error": "In our tests on 21 metals, its reflectance near 633 nm missed the measured one by 4 percentage points in the median, but by 19 to 28 in copper, TiN and AuAl₂, and in an earlier test by 38 in VN."}, "notes": ["The spectrum is that of independent particles, without local fields or spin–orbit coupling. The free electrons' damping isn't calculated, but taken as 0.1 eV. The transitions between bands are smeared by 0.1 eV, and their lifetimes, which would smooth peaks and dips, are left out.", "A reflectance is a flat surface's at normal incidence, and the colour is that of its mirror reflection in daylight. They and ε are means over polarisations. The film is free-standing and has that mean ε, and the sunlight is AM1.5G. The sphere is far smaller than the wavelength, and a value for a range is a mean over photon energy.", "r²SCAN puts the filled d bands of Au too high, so any transitions from them begin too low, in a true metal by some tenths of an eV.", "The lowest plasmon is taken as the first energy at which ε₁ rises through zero with an ε₂ under 2, or under 5 if that zero is sharp. The strongest peak of energy loss can lie far higher. Over 8 eV ε₁ often grazes zero, so the plasmon can be many eV wide, and another zero could have counted. Its energy hasn't been tested against measurement."], "structure": {"cell": {"a": 4.009, "b": 4.552, "c": 11.12}, "sites": [["Ca", "1a", 0, 0, 0], ["Ca", "1b", 0, 0.5, 0.2868], ["Ca", "1c", 0.5, 0, 0.4991], ["Ca", "1d", 0.5, 0.5, 0.7817], ["Au", "1a", 0, 0, 0.7217], ["Au", "1b", 0, 0.5, 0.5623], ["Au", "1c", 0.5, 0, 0.2098], ["Ga", "1d", 0.5, 0.5, 0.073]], "relaxed_in": "r²SCAN", "starting_structure": "a calculated one from the Alexandria database"}, "values": {"unscreened_plasma_energy_of_free_electrons_eV": 3.58, "least_unscreened_plasma_energy_over_polarisations_eV": 2.81, "polarisation_of_plasmon_and_onset": "along b", "lowest_plasmon_eV": 10.76, "interband_onset_eV": null, "reflectance_percent": {"450 nm": 40, "550 nm": 53, "633 nm": 66, "650 nm": 67}, "permittivity_at_633_nm": {"ε1": -8.2, "ε2": 8.4}, "interband_ε2": {"0.5 eV": 84, "0.75 eV": 49, "1 eV": 27, "1.25 eV": 16, "1.5 eV": 12, "2 eV": 7.5, "3 eV": 6.5, "5 eV": 4.8}, "plasmonic_quality_−ε1/ε2_at_633_nm": 0.98, "colour_CIELAB": {"L*": 78, "a*": 5, "b*": 14, "C*": 15}, "sunlight_absorbed_by_an_opaque_piece_percent": 36, "daylight_through_a_10_nm_film_percent": 50, "width_of_hyperbolic_range_eV": 0.0, "absorption_of_a_small_sphere_in_water_um2_per_um3": {"400 to 700 nm": 36, "700 to 1350 nm": 6.2}, "mean_interband_ε2_from_800_to_2500_nm": 33}, "ground_state": {"method": "r²SCAN", "program": "dft", "energy_above_hull_meV_per_atom": 25, "magnetic_order": "none"}, "notes_on_the_results": {"notes": ["The free electrons' plasma energy is 3.58 eV (3.6 along a, 4.2 along b and 2.8 along c). The plasmon is given for light polarised along b, where the crystal conducts best. That polarisation's ε₁ first rises through zero at 2.60 eV, but with an ε₂ of 5.8 that is too damped to count as a plasmon. The lowest zero that is sharp, or has little loss, is the plasmon at 10.76 eV. By axis, the lowest plasmons are: none under 8 eV (a zero at 3.71 eV is too damped) along a, none under 8 eV (a zero at 2.60 eV is too damped) along b and 4.20 eV (a zero at 3.17 eV is too damped) along c.", "Up to 8 eV, the mean ε₂ of the transitions between bands has a local peak of 4.8 at 5.0 eV. For light polarised along b, the ε₂ of the transitions between bands is already over 1 at 0.3 eV, the lowest energy that is looked at, so no onset is given. A clear window, in which it stays under 1 just above the plasmon, is looked for only where the plasmon lies under 5 eV.", "At 633 nm, depending on the polarisation, it reflects 61% along a, 67% along b and 69% along c, a contrast of 8 points.", "Between 0.5 and 5 eV, a small sphere of it in water absorbs with its most prominent peak at 3.88 eV, where its cross-section for each volume is 68 μm² per μm³ and ε is −1.7 + 4.0i for the polarisation that absorbs most. The sphere's plasmon needs ε₁ near −3.5 and a small ε₂.", "From 3.71 eV to 6.26 eV, ε₁ is negative for one polarisation and positive for another, and that is the widest of several such stretches. But to count as hyperbolic it has to be larger in size than ε₂ in both, and no such range is 0.05 eV wide. Within that stretch it comes nearest at 3.97 eV, where ε is 1.2 + 3.1i along a, −1.1 + 4.9i along b and −1.3 + 3.6i along c."]}, "run_times": {"this_property": ["r²SCAN single point with independent-particle optics (8 atoms, 288 k-points, 144-point k-mesh for the optics, 135 bands, k·p interpolation between the k-points): 1.7 min on 4 vCPUs (AMD EPYC)."]}}